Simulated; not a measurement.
{"material": "amorphous SiO₂/largely crystalline HfO₂ with an oxide layer of 50% Ge and 50% La, at 3.6×10¹⁴ cations/cm²", "family": "thinner and thicker dipole layers between amorphous silica and largely crystalline hafnia", "design": {"dopant": "La", "codopant": "Ge", "share": 50, "cations": 4}, "added_cations_1e14_per_cm2": {"Ge": 1.81, "La": 1.81}, "method": "Learned potentials made this structure. NEP89 quenched the two films, and PET-MAD relaxed them, and then, with every mass set to 25 u, melted the middle of the stack at 5000 K, held it at 3200 K for 4.5 ps, cooled it to 1400 K in 9 ps and then to 100 K, and relaxed it. r²SCAN at 500 eV (PAW, Γ point, dipole correction) then relaxed it for up to 12 steps, towards 0.12 eV/Å. Atoms tagged 0 stayed where the potentials put them, and those tagged 2 moved as one body. The undoped stacks' and crystalline oxides' values were calculated beforehand in the DFT code, with the same PAW files. A threshold shift is the vacuum step of a blank, which is the same stack with a layer of HfO₂, less this stack's. The blank's layer has as many cations as this one. What HSE06 adds to the blank is taken from a blank with eight. No cell was tested for whether bonds still join the silica to the hafnia.", "check_against_measurements": "At this dose the method failed its check. With La, Al and Y, mean shifts from the blank were 0.165 V off, where predicting no shift gives 0.166, though the three came out in the measured order. From the stack with no layer, which wasn't the check's zero, they were 0.05 V off. The measured values were interpolated or scaled from other doses, and the other elements and quantities are unchecked at this one. No measured shift was compared for Ge. Measured with La alone, in other stacks: −55 mV for each 10¹⁴/cm² (Suarez-Segovia et al., IEEE Electron Device Letters), and −0.35 V from a cap of unknown dose (Sato et al., VLSI Symposium 2008).", "limits": "There is no silicon channel, gate metal or fixed charge, and the layer was put at the interface by hand. The potentials have no explicit long-range electrostatics. PET-MAD's energies favour large dipoles more than r²SCAN's do, so it probably exaggerates differences between layers. The slab's free faces can set its gap. The melt's height is fixed by an assumed volume for each oxide, which the added thickness mostly repeats.", "note": "This is one small glass. Its step scatters from glass to glass by 0.6 to 1.2 V, depending on the layer, so only the mean of many is a prediction. A state's shares are as the DFT code divides it among the atoms, and another division would give other shares.", "zero_of_the_shifts": "The blank only adds HfO₂ to HfO₂, which should shift nothing, yet its vacuum step lies 0.21 ± 0.05 V from that of the stack with no layer, for an unknown cause. So the zero of these shifts is unsure by about that much, and those from the blank were mostly more negative than the measured ones.", "threshold_shift_of_all_cells_V": {"mean": -0.225, "standard_error": 0.069, "cells": 127, "mean_from_the_stack_with_no_layer": -0.007}, "r2SCAN": {"vacuum_step_hafnia_less_silica_eV": -0.311, "slab_gap_eV": 4.112, "highest_filled_state_shares": {"O": 0.95, "Si": 0.0, "Hf": 0.04, "La": 0.0, "Ge": 0.0}, "lowest_empty_state_shares": {"O": 0.6, "Si": 0.14, "Hf": 0.2, "La": 0.04, "Ge": 0.02}, "threshold_shift_V": -0.647, "largest_force_left_eV_per_angstrom": 0.065, "dopants": {"Ge": {"effective_coordination_number": 4.27, "oxygen_bond_angstrom": 1.794, "share_of_its_oxygens_on_Si": 0.11, "share_of_its_oxygens_on_Hf": 0.78}, "La": {"effective_coordination_number": 3.87, "oxygen_bond_angstrom": 2.334, "share_of_its_oxygens_on_Si": 0.38, "share_of_its_oxygens_on_Hf": 0.62}}, "Si_O_Si_bridges": 42, "oxygens_on_one_Si": 12, "O_O_bonds": 0}, "structure_from_the_learned_potentials": {"cell_angstrom": [10.5, 10.5, 28.0], "elements": "O O O Si O O Si Si O O O O O O Si O O Si Si O O O Si O O Si Si Si Si O O O Si Si O O O O O O O O O Si O Si O O O O O O Si Si Si O Si O Si O Si O O Si O Si Si O O O O O O O Hf O O O Hf O O O Hf O O O O Hf Hf Hf O Hf Hf Hf O Hf Hf O Hf O Hf Hf O O O Hf Hf O O O O O Hf O O O Hf O O O Hf Hf O Hf O Hf Hf O O O O O O O O O Hf O O O O O O O La O Ge O O O O O O Ge La", "tags": "00101011101100111000011000001111010101111000110011001100011111110000110021212221121112122211212111211121221221111212221222212111111222112222121211111111111", "positions_angstrom": [[1.993, 1.491, 8.836], [4.124, 2.274, 7.44], [3.534, 9.119, 14.027], [9.264, 4.665, 5.915], [0.722, 8.382, 9.859], [5.684, 2.677, 5.408], [6.198, 9.542, 8.615], [2.707, 3.508, 15.761], [8.85, 0.567, 10.861], [8.797, 4.752, 7.47], [7.023, 6.094, 10.676], [0.805, 5.741, 9.704], [2.145, 7.383, 7.9], [10.11, 0.345, 8.592], [6.097, 6.327, 9.326], [0.833, 0.087, 11.112], [3.301, 3.537, 9.752], [0.971, 0.713, 7.829], [4.201, 2.12, 5.834], [4.209, 0.537, 5.472], [8.827, 8.846, 5.925], [4.363, 0.326, 12.173], [10.274, 0.951, 10.19], [0.707, 1.694, 6.546], [6.186, 9.282, 5.904], [2.077, 8.446, 6.667], [9.853, 7.606, 6.235], [4.667, 9.713, 6.292], [5.806, 10.188, 11.599], [8.606, 7.414, 13.908], [5.491, 4.005, 11.174], [6.58, 5.028, 8.446], [0.854, 7.152, 8.864], [7.046, 4.516, 11.092], [7.365, 2.613, 7.539], [4.246, 6.524, 17.282], [4.688, 10.034, 7.881], [4.54, 5.994, 9.792], [0.22, 8.191, 12.374], [2.653, 8.73, 11.541], [5.301, 8.658, 11.978], [10.065, 7.369, 7.861], [2.804, 2.816, 5.261], [7.881, 3.848, 8.457], [6.142, 10.291, 10.045], [8.532, 0.593, 12.454], [1.689, 9.894, 7.272], [1.978, 3.761, 7.538], [8.73, 3.812, 14.756], [6.206, 7.879, 8.783], [3.549, 8.567, 5.992], [7.71, 10.076, 7.928], [3.832, 9.253, 12.475], [9.034, 3.615, 13.176], [2.926, 2.761, 8.407], [8.186, 3.61, 5.242], [1.425, 3.113, 6.152], [2.874, 4.9, 11.706], [9.8, 8.491, 13.694], [0.207, 2.532, 10.348], [4.092, 4.679, 10.656], [8.014, 3.628, 10.045], [6.924, 0.353, 12.529], [1.077, 8.992, 11.277], [9.304, 6.249, 5.499], [7.235, 2.443, 5.917], [7.643, 9.903, 6.318], [7.726, 0.898, 5.626], [7.717, 4.298, 12.512], [1.859, 4.901, 15.547], [0.268, 4.088, 5.582], [0.856, 7.983, 5.683], [8.322, 4.848, 22.705], [8.815, 5.424, 16.72], [1.778, 3.095, 22.329], [4.265, 10.054, 16.924], [8.32, 1.349, 22.701], [0.307, 10.097, 20.944], [9.693, 8.346, 21.23], [4.137, 1.399, 19.054], [4.152, 8.427, 19.047], [0.305, 3.098, 20.942], [2.91, 10.212, 18.539], [9.048, 2.021, 12.958], [1.695, 2.776, 16.862], [3.03, 10.103, 20.746], [1.569, 8.653, 18.837], [1.779, 10.096, 22.331], [1.779, 6.595, 22.325], [7.03, 6.596, 22.333], [5.882, 8.001, 15.525], [3.007, 3.07, 18.663], [4.445, 8.348, 21.228], [0.315, 8.593, 16.94], [3.073, 8.348, 22.697], [8.617, 6.546, 18.481], [1.046, 4.263, 10.986], [6.863, 9.822, 18.22], [7.026, 3.096, 22.33], [0.292, 8.532, 14.944], [8.272, 3.293, 18.632], [0.312, 4.756, 17.086], [0.63, 1.347, 22.757], [6.263, 2.239, 14.617], [3.073, 4.846, 22.696], [9.693, 1.346, 21.23], [0.31, 1.316, 17.593], [5.882, 8.35, 22.758], [5.555, 3.095, 20.94], [6.862, 3.155, 17.143], [9.102, 1.29, 19.103], [1.579, 1.418, 19.066], [7.623, 6.888, 15.555], [3.031, 6.598, 20.742], [9.718, 2.992, 17.211], [5.557, 6.598, 20.943], [4.44, 1.346, 21.23], [0.632, 4.849, 22.755], [8.787, 7.925, 16.73], [8.281, 10.097, 20.747], [7.028, 10.096, 22.33], [9.691, 4.847, 21.23], [8.323, 8.346, 22.703], [5.515, 8.559, 17.485], [0.632, 8.344, 22.756], [2.496, 6.88, 18.508], [5.626, 5.01, 17.648], [6.725, 6.864, 17.72], [10.369, 4.312, 12.565], [9.651, 4.755, 19.092], [1.564, 10.404, 16.903], [8.279, 6.596, 20.747], [0.307, 6.596, 20.936], [5.881, 4.846, 22.755], [4.376, 4.573, 19.152], [9.533, 10.262, 17.29], [4.444, 4.846, 21.226], [5.879, 1.346, 22.756], [3.026, 3.092, 20.743], [3.072, 1.348, 22.706], [1.857, 4.857, 18.462], [8.277, 3.1, 20.746], [2.206, 7.672, 16.583], [5.559, 10.098, 20.937], [3.523, 6.975, 15.075], [9.275, 8.459, 19.154], [7.086, 3.51, 15.397], [4.014, 3.662, 16.774], [3.05, 2.543, 14.558], [0.283, 6.676, 17.812], [7.122, 4.88, 19.003], [6.308, 5.136, 15.505], [9.186, 9.972, 13.382], [8.475, 10.037, 18.772], [4.513, 0.847, 14.896]]}, "structure_after_r2SCAN": {"cell_angstrom": [10.5, 10.5, 28.0], "elements": "O O O Si O O Si Si O O O O O O Si O O Si Si O O O Si O O Si Si Si Si O O O Si Si O O O O O O O O O Si O Si O O O O O O Si Si Si O Si O Si O Si O O Si O Si Si O O O O O O O Hf O O O Hf O O O Hf O O O O Hf Hf Hf O Hf Hf Hf O Hf Hf O Hf O Hf Hf O O O Hf Hf O O O O O Hf O O O Hf O O O Hf Hf O Hf O Hf Hf O O O O O O O O O Hf O O O O O O O La O Ge O O O O O O Ge La", "tags": "00101011101100111000011000001111010101111000110011001100011111110000110021212221121112122211212111211121221221111212221222212111111222112222121211111111111", "positions_angstrom": [[1.993, 1.491, 8.836], [4.124, 2.274, 7.44], [3.687, 9.485, 14.12], [9.264, 4.665, 5.915], [0.805, 8.304, 9.964], [5.684, 2.677, 5.408], [6.201, 9.548, 8.618], [3.112, 4.048, 16.033], [8.902, 0.704, 10.924], [8.797, 4.752, 7.47], [7.022, 6.171, 10.599], [0.772, 5.716, 9.635], [2.145, 7.383, 7.9], [10.11, 0.345, 8.592], [6.087, 6.337, 9.258], [0.903, 0.144, 11.024], [3.406, 3.503, 9.721], [0.971, 0.713, 7.829], [4.201, 2.12, 5.834], [4.209, 0.537, 5.472], [8.827, 8.846, 5.925], [4.418, 0.514, 12.058], [10.301, 1.005, 10.181], [0.707, 1.694, 6.546], [6.186, 9.282, 5.904], [2.077, 8.446, 6.667], [9.853, 7.606, 6.235], [4.667, 9.713, 6.292], [5.87, 10.324, 11.611], [8.933, 7.772, 14.181], [5.513, 4.097, 11.206], [6.577, 5.027, 8.398], [0.854, 7.152, 8.864], [7.062, 4.623, 11.102], [7.365, 2.613, 7.539], [4.665, 7.136, 17.608], [4.688, 10.034, 7.881], [4.535, 5.999, 9.723], [0.346, 8.449, 12.522], [2.749, 8.877, 11.635], [5.371, 8.833, 12.115], [10.065, 7.369, 7.861], [2.804, 2.816, 5.261], [7.881, 3.848, 8.457], [6.203, 10.29, 10.048], [8.566, 0.826, 12.51], [1.689, 9.894, 7.272], [1.978, 3.761, 7.538], [8.847, 4.181, 14.824], [6.188, 7.888, 8.713], [3.549, 8.567, 5.992], [7.71, 10.076, 7.928], [3.902, 9.495, 12.549], [9.034, 3.875, 13.245], [2.926, 2.761, 8.407], [8.186, 3.61, 5.242], [1.425, 3.113, 6.152], [2.857, 4.92, 11.614], [10.049, 8.897, 13.872], [0.216, 2.591, 10.312], [4.108, 4.695, 10.614], [8.002, 3.691, 10.057], [6.959, 0.546, 12.544], [1.176, 9.075, 11.309], [9.304, 6.249, 5.499], [7.235, 2.443, 5.917], [7.643, 9.903, 6.318], [7.726, 0.898, 5.626], [7.74, 4.552, 12.534], [2.277, 5.444, 15.786], [0.268, 4.088, 5.582], [0.856, 7.983, 5.683], [8.743, 5.462, 22.966], [9.203, 5.961, 16.956], [2.199, 3.709, 22.59], [4.664, 10.614, 17.145], [8.74, 1.963, 22.961], [0.727, 10.71, 21.204], [10.114, 8.959, 21.491], [4.547, 2.009, 19.294], [4.562, 9.058, 19.308], [0.725, 3.711, 21.202], [3.316, 10.816, 18.791], [8.974, 2.287, 13.006], [2.119, 3.364, 17.167], [3.45, 10.717, 21.006], [1.965, 9.267, 19.05], [2.199, 10.71, 22.592], [2.2, 7.209, 22.586], [7.45, 7.21, 22.594], [6.246, 8.543, 15.787], [3.417, 3.669, 18.934], [4.865, 8.962, 21.488], [0.715, 9.17, 17.088], [3.494, 8.962, 22.958], [9.042, 7.143, 18.737], [1.026, 4.317, 10.982], [7.281, 10.372, 18.485], [7.446, 3.709, 22.59], [0.577, 9.136, 15.076], [8.695, 3.887, 18.875], [0.731, 5.347, 17.357], [1.05, 1.961, 23.018], [6.411, 2.672, 14.941], [3.494, 5.459, 22.956], [10.113, 1.96, 21.49], [0.724, 1.894, 17.842], [6.302, 8.964, 23.018], [5.975, 3.709, 21.2], [7.256, 3.718, 17.41], [9.523, 1.887, 19.352], [1.978, 1.989, 19.326], [7.993, 7.382, 15.857], [3.452, 7.212, 21.002], [10.144, 3.583, 17.447], [5.978, 7.212, 21.204], [4.861, 1.959, 21.49], [1.052, 5.463, 23.016], [9.194, 8.481, 16.952], [8.701, 10.71, 21.007], [7.448, 10.71, 22.59], [10.111, 5.46, 21.491], [8.744, 8.96, 22.964], [5.918, 9.135, 17.749], [1.052, 8.957, 23.017], [2.89, 7.5, 18.76], [6.034, 5.592, 17.945], [7.143, 7.438, 17.977], [10.386, 4.469, 12.558], [10.076, 5.356, 19.335], [1.987, 11.005, 17.105], [8.7, 7.21, 21.008], [0.728, 7.21, 21.196], [6.301, 5.46, 23.015], [4.789, 5.158, 19.422], [9.96, 10.824, 17.558], [4.864, 5.46, 21.486], [6.299, 1.96, 23.017], [3.446, 3.706, 21.003], [3.492, 1.962, 22.966], [2.268, 5.475, 18.726], [8.697, 3.714, 21.006], [2.599, 8.223, 16.789], [5.98, 10.711, 21.198], [3.996, 7.436, 15.362], [9.665, 9.044, 19.42], [7.271, 3.966, 15.644], [4.412, 4.273, 17.032], [3.389, 3.038, 14.849], [0.674, 7.281, 18.03], [7.544, 5.458, 19.269], [6.609, 5.653, 15.765], [9.295, 10.29, 13.47], [8.891, 10.625, 19.034], [4.692, 1.196, 15.056]]}, "run_times": ["melt and quench of 2 cells with the learned potential PET-MAD, 64 runs (155 atoms): 2,180 to 5,433 s each on 4 vCPUs (AMD EPYC, Intel Xeon).", "r²SCAN relaxation, 128 runs (155 atoms): 104 to 811 s each on 16 vCPUs (AMD EPYC, Intel Xeon).", "HSE06 single point, 4 runs (155 atoms): 494 to 588 s each on 16 vCPUs (AMD EPYC)."]}